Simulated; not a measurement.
{"formula": "C10H8CdN2O2S2", "space_group": "P2_1/c", "property": "effective masses", "method": {"name": "r²SCAN+rVV10 without spin–orbit coupling or phonons, as the bare bands' conductivity masses, averaged over each edge's carriers at 300 K", "program": "The DFT code and BoltzTraP2 26.3.1"}, "notes": ["A carrier's mass is the harmonic mean over directions.", "The distance to the next band is the least at one k-point, among the states within 0.1 eV of the edge.", "Values are capped at 50 mₑ. A heavier mass is only rough, and the interpolation's noise can make it far too light.", "The remaining notes are on the crystal's structure and ground state.", "The gap in r²SCAN+rVV10 is typically 20 to 30% too narrow, by our tests."], "caution": "Some of these results are doubtful; see the notes after them.", "structure": {"cell": {"a": 9.93, "b": 3.749, "c": 14.427, "beta": 101.24}, "sites": [["N", "4e", 0.1539, 0.0127, 0.3728], ["H", "4e", 0.0662, 0.7445, 0.7493], ["H", "4e", 0.2855, 0.6868, 0.1938], ["H", "4e", 0.4828, 0.2417, 0.4452], ["H", "4e", 0.5023, 0.5718, 0.799], ["Cd", "2a", 0, 0, 0], ["C", "4e", 0.162, 0.6441, 0.7893], ["C", "4e", 0.2669, 0.1571, 0.4312], ["C", "4e", 0.2846, 0.6779, 0.7601], ["C", "4e", 0.3926, 0.1265, 0.401], ["C", "4e", 0.4027, 0.543, 0.818], ["O", "4e", 0.0311, 0.0156, 0.3972], ["S", "4e", 0.2541, 0.1461, 0.0363]], "relaxed_in": "r²SCAN+rVV10", "starting_structure": "a measured one from the Crystallography Open Database"}, "values": {"electron_mass_mₑ": 7.1, "electron_masses_by_direction_mₑ": {"at 7° from [10−1]": 4.4, "at 14° from [101]": 6.7, "along b": 24}, "electron_density_of_states_mass_mₑ": 6.8, "effective_density_of_conduction_states_at_300_K_per_cm3": 4.5e+20, "conduction_bottom_at": "Γ", "distance_to_the_next_conduction_band_eV": 0.0, "hole_mass_mₑ": 4.7, "hole_masses_by_direction_mₑ": {"along b": 1.8, "at 2° from c": 13, "at 2° from the normal to the bc plane": "over 50"}, "hole_density_of_states_mass_mₑ": 6.9, "effective_density_of_valence_states_at_300_K_per_cm3": 4.5e+20, "valence_top_at": "Γ", "distance_to_the_next_valence_band_eV": 0.0}, "ground_state": {"method": "r²SCAN+rVV10", "program": "dft", "energy_above_hull_meV_per_atom": 351, "magnetic_order": "none"}, "notes_on_the_results": {"notes": ["Holes, whose edge lies at Γ: 1.81 mₑ along b, 13.3 at 2° from c and 110 at 2° from the normal to the bc plane, with a harmonic mean of 4.70. Their density-of-states mass, with all bands and valleys, is 6.87 mₑ. At the edge's own wavevector, the next band lies 0.05 eV lower. Among the states within 0.1 eV of the edge, that vertical distance falls to zero."], "on_the_method": {"known_error": "We have no test on bands as narrow as its electrons' and holes', whose masses depend strongly on the functional, and whose real carriers often hop as small polarons."}}, "run_times": {"this_property": ["r²SCAN+rVV10 single point with band energies, 5 runs (50 atoms, 18 k-points): from 15 s (bands at 35 k-points) to 48 s (bands at 320 k-points) on 16 vCPUs (AMD EPYC), summing to 3.3 min.", "BoltzTraP2, band interpolation and Boltzmann transport (50 atoms, 8 bands, 488 irreducible k-points): 4 s on 4 vCPUs (Intel Xeon).", "Together these used 53 vCPU-minutes."]}}